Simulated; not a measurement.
{"formula": "ScInTe3", "space_group": "Cmc2_1", "property": "point defect", "of": {"defect": "interstitial H"}, "method": {"name": "r²SCAN+rVV10 supercell at one k-point, searched from several starting structures in PBEsol, corrected for its size, and set against HSE06's band edges", "program": "VASP 6.6.1, with our DFT code for the band edges and the permittivity, and pydefect 0.10.1 for the correction", "known_error": "Hydrogen's levels were 0.07 eV from measured ones on average in eight semiconductors; formation energies were 0.5 eV off for Schottky and Frenkel pairs, nearly all in halides, and a like calculation of neutral oxygen vacancies was 0.8 eV off."}, "notes": ["Charges from +1 to −1 were calculated, in a supercell of 50 atoms whose images lie 11.1 Å apart. There, at one mean-value k-point, away from Γ, VASP relaxed eleven defect structures with PBEsol, and then, with r²SCAN+rVV10, the best at each charge that the defect held. A relaxation stops, often at its first step in the second functional, once it is predicted to gain under 4 meV more in the first or 8 meV in the second, and that gain is counted. One that runs out of steps may have up to 50 meV left. The size correction (after Kumagai and Oba) uses a static permittivity of 9.3 to 18.2 by axis.", "H₂ is taken as no richer than at 1000 K and 1 bar, and all else is at 0 K.", "Only its likeliest places were calculated, so a lower one may have been missed. Only the nearest neighbours are listed, so longer bonds may be left out.", "The remaining notes are on the crystal's structure and ground state.", "Without spin–orbit coupling, a narrow gap in r²SCAN+rVV10 of a compound of Sb, Te, Hg or Tl can be too wide as well as too narrow.", "With spin–orbit coupling a gap in r²SCAN+rVV10 is usually too narrow, so it needn't be nearer the real one than the gap without."], "values": {"host_band_gap_eV": 1.16, "stable_charges": [1, -1], "transition_levels": [{"charges": "+1/-1", "above_valence_band_eV": 0.82, "below_conduction_band_eV": 0.34}], "formation_energy_with_fermi_level_at_valence_band_top_eV": {"+1": 0.9, "-1": 2.54}, "formation_energy_with_fermi_level_in_mid_gap_eV": 1.48, "growth_for_these_energies": {"favours_the_defect": "most", "chemical_potentials_from_elements_at_0_K_eV": {"H": -0.71}, "in_equilibrium_with": ["H₂ gas at 1000 K and 1 bar"]}}, "structure": {"cell": {"a": 4.281, "b": 21.829, "c": 7.065}, "sites": [["Sc", "4a", 0, 0.1675, 0], ["In", "4a", 0, 0.3809, 0.0804], ["Te", "4a", 0, 0.0582, 0.7542], ["Te", "4a", 0, 0.2683, 0.2816], ["Te", "4a", 0, 0.3964, 0.695]], "relaxed_in": "r²SCAN+rVV10", "starting_structure": "a calculated one from the Alexandria database"}, "ground_state": {"method": "r²SCAN+rVV10", "program": "our DFT code", "energy_above_hull_meV_per_atom": 18, "magnetic_order": "none"}, "notes_on_the_results": {"notes": ["Aligned by the mean electrostatic potential, HSE06's valence-band top lies 0.19 eV below r²SCAN+rVV10's, and its conduction-band bottom 0.23 eV above r²SCAN+rVV10's, whose gap is 0.74 eV with the supercell's settings. These values leave out spin–orbit coupling, which narrows the ground state's gap by 0.27 eV. Unless it is said below, a deep level stays put while those edges move, so its depth changes by that edge's shift.", "The level (+1/−1) takes more than one electron at once (negative U), and there the charge 0 lies 0.31 eV higher by a hydrogen-like estimate.", "At a charge of +1, it has 1 Te at 1.71 Å. At a charge of −1, it has 2 In at 1.96 to 2.03 Å."]}, "run_times": {"this_property": ["Our DFT code, r²SCAN single point, 2 runs (10 atoms): 9 s (36 k-points) and 17 s (120 k-points) on 4 vCPUs (AMD EPYC 9R45).", "Our DFT code, r²SCAN single point with band energies (10 atoms, 60 k-points, bands at 103 k-points): 14 s on 16 vCPUs (AMD EPYC).", "Our DFT code, r²SCAN single point with band energies, 2 runs (10 atoms): 17 s (60 k-points, bands at 16 k-points) and 19 s (80 k-points, bands at 4 k-points) on 4 vCPUs.", "Our DFT code, HSE06 single point (10 atoms, 80 k-points): 1.8 min on 32 vCPUs (AMD EPYC).", "Our DFT code, r²SCAN DFPT Γ-point phonons, permittivity and Born charges with their ground state (10 atoms, 60 k-points, 240-point k-mesh for the density and further k-points of its own for the field's response): 16 min on 4 vCPUs (Intel Xeon Platinum 8488C).", "pydefect, finite-size charge corrections, 13 runs: 2 s each on 4 vCPUs (AMD EPYC), summing to 26 s.", "Its runs, timed or not, include those on the perfect crystal, and any on an element, but not those behind its hull of competing phases."]}}